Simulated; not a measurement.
{"formula": "Mg14CoMnO16", "space_group": "P4/mmm", "property": "refractive index and optical absorption", "method": {"name": "r²SCAN+U by independent particles, moved to HSE06's gap, without excitons, local fields, phonons or spin–orbit coupling", "program": "dft", "known_error": "We have no test on magnets, and in our tests on 54 other crystals with direct gaps over 1.2 eV, it missed the refractive index measured below the gap by 3% on average."}, "notes": ["In a magnet one shift for all transitions is crude, and those within an ion's own shell, which colour many such crystals, are missing. Its magnetic order, with its orbitals, has less symmetry than the given structure, and so adds to any difference between polarisations. Domains, or warmth, would average that part out.", "The onsets share the error of HSE06's gap. In our tests on 44 magnetic insulators of 3d metals, HSE06 missed the measured gap, mostly an edge of absorption, by 0.7 eV on average, and was usually too wide.", "The remaining notes are on the crystal's structure and ground state.", "In our tests on oxides, the gap in r²SCAN with a U missed measured ones by 0.5 eV on average, and was about as often too wide as too narrow.", "r²SCAN+U can choose the wrong magnetic order, or give one to a crystal that really has none."], "caution": "Some of these results are doubtful; see the notes after them.", "values": {"refractive_index_at_long_wavelengths": 1.73, "electronic_permittivity": 2.98, "refractive_index_at_589_nm": 1.74, "refractive_index_at_589_nm_by_polarisation": {"across c": 1.74, "along c": 1.75}, "birefringence_at_long_wavelengths": 0.012, "birefringence_at_589_nm": 0.013, "abbe_number": 59, "onset_of_direct_absorption_at_1_per_μm_eV": 5.15, "onset_above_band_gap_eV": 1.55, "onset_of_direct_absorption_at_10_per_μm_eV": 6.37, "direct_absorption_at_589_nm_per_μm": 0, "efficiency_of_an_ideal_solar_cell_0.5_μm_thick_by_direct_absorption_percent": 0.1}, "structure": {"cell": {"a": 8.454, "c": 4.227}, "sites": [["Mg", "2e", 0, 0.5, 0.5], ["Mg", "4k", 0.2488, 0.2488, 0.5], ["Mg", "4l", 0.2497, 0, 0], ["Mg", "4n", 0.2477, 0.5, 0], ["Co", "1b", 0, 0, 0.5], ["Mn", "1d", 0.5, 0.5, 0.5], ["O", "1a", 0, 0, 0], ["O", "1c", 0.5, 0.5, 0], ["O", "2f", 0, 0.5, 0], ["O", "4j", 0.2499, 0.2499, 0], ["O", "4m", 0.2519, 0, 0.5], ["O", "4o", 0.2428, 0.5, 0.5]], "relaxed_in": "r²SCAN+U (U = 2.3 eV on Co and 1.7 eV on Mn)", "starting_structure": "a calculated one from the Materials Project"}, "ground_state": {"method": "r²SCAN+U", "program": "dft", "energy_above_hull_meV_per_atom": 9, "magnetic_order": "antiferromagnetic"}, "notes_on_the_results": {"notes": ["Every transition is moved up by 1.28 eV, which makes the least direct gap 3.61 eV, as in HSE06. That is also its band gap. The calculated cell, of 64 atoms, is nearly 32 copies of a smaller one, whose bands it folds together, so the least direct gap here may be an indirect gap of that smaller cell.", "The transition across r²SCAN+U's least direct gap is forbidden or nearly so: its Kane energy 2|p|²/m is under 0.01 eV. The first transition at that point whose mean Kane energy is 1 eV or more lies 2.73 eV higher.", "Direct absorption that is under 1 per μm, but can still matter in a thick piece, begins at the least direct gap of 3.61 eV.", "Some polarisation reaches 1 per μm at 4.92 eV, but from 5.57 to 5.81 eV none does, and only at 5.90 eV do they all. By axis, it is first reached at 5.14 eV across c and 5.88 eV along c. In between, the strongest absorption falls back to 0.35 per μm, at 5.64 eV.", "Up to 11 eV, the mean ε₂, smoothed by 0.1 eV, has a peak of 0.55 at 6.5 eV.", "A weaker band lies below the main absorption, and the onset at 1 per μm may be either's.", "The remaining notes are on the crystal's structure and ground state.", "The lowest calculated mixture of competing phases rests on the fitted energy of Co, with which that metal's compounds are usually off by 0.1 eV for each of its atoms, and seldom by over 0.3. Alloys and other metal-rich compounds of Co are left out in r²SCAN+U, and one of them might lower the mixture."]}, "run_times": {"this_property": ["HSE06 single point with band energies (64 atoms, 12 k-points, bands at 4 k-points, spin-polarised): 2.3 min on 32 vCPUs (AMD EPYC).", "r²SCAN+U single point with independent-particle optics (64 atoms, 96 k-points, 24-point k-mesh for the optics, 438 bands, k·p interpolation between the k-points, spin-polarised): 3.3 min on 16 vCPUs (AMD EPYC).", "r²SCAN+U single point with independent-particle optics (64 atoms, 96 k-points, 1 k-point for the optics, 102 empty bands, spin-polarised): 2.8 min on 16 vCPUs (AMD EPYC).", "Together these used 2.8 vCPU-hours."]}}